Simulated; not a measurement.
{"formula": "Ba2V4Te3O18", "space_group": "C2/c", "property": "band gap under pressure", "method": {"name": "r²SCAN, from cells of slightly less and more volume with the shape and atoms relaxed, at 0 K", "program": "dft", "known_error": "In our tests of r²SCAN on nine mostly stiff crystals without moments, the gap's dE/d ln V was on average 1.0 eV from the measured one and its dE/dP 7 meV per GPa, though a soft crystal's error per GPa can be many times that."}, "notes": ["The slopes leave out spin–orbit coupling, which can change them.", "The remaining notes are on the crystal's structure and ground state.", "In our tests on thirteen oxides of pentavalent V, the gap in r²SCAN was from 13% narrower than the measured one to 30% wider, and more often wider."], "caution": "Some of these results are doubtful; see the notes after them.", "structure": {"cell": {"a": 19.897, "b": 5.672, "c": 14.824, "beta": 99.09}, "sites": [["Ba", "8f", 0.1648, 0.0761, 0.2937], ["V", "8f", 0.0169, 0.1014, 0.101], ["V", "8f", 0.2264, 0.0269, 0.0881], ["Te", "4e", 0, 0.635, 0.25], ["Te", "8f", 0.1102, 0.3965, 0.9681], ["O", "8f", 0.0264, 0.1814, 0.9822], ["O", "8f", 0.0442, 0.1438, 0.6848], ["O", "8f", 0.054, 0.2205, 0.3764], ["O", "8f", 0.0793, 0.278, 0.1483], ["O", "8f", 0.0909, 0.3157, 0.843], ["O", "8f", 0.167, 0.1209, 0.9872], ["O", "8f", 0.1962, 0.1863, 0.6443], ["O", "8f", 0.1942, 0.4258, 0.4359], ["O", "8f", 0.2371, 0.252, 0.1593]], "relaxed_in": "r²SCAN", "starting_structure": "a measured one from the Crystallography Open Database"}, "values": {"gap_slope_with_pressure_meV_per_GPa": -25.0, "gap_slope_with_log_volume_eV": 0.83, "least_direct_gap_slope_with_log_volume_eV": 0.7, "hydrostatic_bulk_modulus_GPa": 33.2}, "ground_state": {"method": "r²SCAN", "program": "dft", "energy_above_hull_meV_per_atom": 0, "band_gap_eV": 3.2, "band_gap_with_spin_orbit_eV": 3.19, "magnetic_order": "none"}, "notes_on_the_results": {"notes": ["With 2% less and more volume (steps of 0.02 in ln V), and the shape and atoms relaxed, the pressure changes by +0.71 and −0.62 GPa, which is a bulk modulus of 33.2 GPa. Each 1% of volume changes a by 0.23%, b by 0.59% and c by 0.19%, and the angles too.", "The r²SCAN gap changes by −18 meV when squeezed and by +15 meV when stretched, so dE/d ln V is 0.83 eV and dE/dP is −25.0 meV per GPa.", "The least direct gap changes by −14 meV when squeezed and by +14 meV when stretched, so its dE/d ln V is 0.70 eV and its dE/dP is −21.1 meV per GPa.", "A slope of under 1 eV in the volume is within the method's error, so even its sign is unsure."]}, "run_times": {"this_property": ["r²SCAN relaxation in a fixed cell, 7 runs (54 atoms, 60 k-points): from 50 s (5 steps) to 2.1 min (9 steps) on 16 vCPUs, summing to 10 min.", "r²SCAN single point with band energies, 3 runs (54 atoms, 15 k-points, bands at 24 k-points): 14 to 23 s each on 16 vCPUs (AMD EPYC), summing to 53 s.", "Together these used 2.9 vCPU-hours."]}}